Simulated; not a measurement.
{"formula": "VPt6Al", "space_group": "P4/mmm", "property": "relaxed structure and formation energy", "method": {"name": "r²SCAN", "program": "our DFT code", "known_error": "On magnetic metals in our tests, it missed measured formation enthalpies by 0.08 eV per atom and volumes by 2% on average. Its competing phases and elements may have used any of our builds. Put on one zero, their energies agreed within 0.13 meV per atom in nine of ten, but about one magnetic run in fifty ended in another state."}, "notes": ["A learned potential took the relaxation's first steps, and DFT finished it. No distortion of lower symmetry was looked for, except any that an order of spins or orbitals brings, so the crystal may be unstable against one.", "The values with spin–orbit coupling rest on a further run, with no atom moved and the spins started along c. All the others leave it out. In our tests on six compounds, our DFT code and VASP differed by 0.01 eV per atom on average in the coupling's effect on the formation energy.", "The hull is built from a list of measured and predicted phases of these elements, in the same method. Most of those were relaxed by a learned potential and then loosely by DFT, which in a few left the potential's cell as it was.", "In our tests the cohesive energies of 22 transition metals missed by 0.4 eV per atom on average, and a compound carries its elements' errors in proportion.", "The states at the Fermi level are averaged over about 0.1 eV.", "A label such as Pt1 counts that element's sites, in the structure's order.", "The formation energy is relative to bcc V, fcc Pt and fcc Al.", "Our list of phases has no other structure of this formula, so none was compared.", "r²SCAN can give a metal moments that are too large, or that the real one lacks, and can choose the wrong order."], "structure": {"cell": {"a": 3.891, "c": 7.789}, "sites": [["V", "1a", 0, 0, 0], ["Pt", "1c", 0.5, 0.5, 0], ["Pt", "1d", 0.5, 0.5, 0.5], ["Pt", "4i", 0, 0.5, 0.2476], ["Al", "1b", 0, 0, 0.5]], "relaxed_in": "r²SCAN", "before_relaxation": {"source": "a calculated one from the Alexandria database", "space_group": "P4/mmm", "cell": {"a": 3.917, "c": 7.845}, "sites": [["V", "1a", 0, 0, 0], ["Pt", "1c", 0.5, 0.5, 0], ["Pt", "1d", 0.5, 0.5, 0.5], ["Pt", "4i", 0, 0.5, 0.2457], ["Al", "1b", 0, 0, 0.5]]}}, "values": {"formation_energy_eV_per_atom": -0.64, "energy_above_hull_meV_per_atom": 0, "cohesive_energy_eV_per_atom": 5.93, "band_gap_eV": 0.0, "states_at_fermi_level_per_eV_per_atom": 0.61, "unenhanced_sommerfeld_coefficient_mJ_per_K2_per_mol_of_atoms": 1.44, "density_g_per_cm3": 17.58, "volume_Å3_per_atom": 14.74, "magnetic_order": "antiferromagnetic", "kind_of_order_is_decided_in_this_method": true, "net_moment_μB_per_formula_unit": 0.0, "formation_energy_with_spin_orbit_eV_per_atom": -0.62, "band_gap_with_spin_orbit_eV": 0.0, "states_at_fermi_level_with_spin_orbit_per_eV_per_atom": 0.56, "dimensions_of_bonding": 3, "is_polar": false, "nearest_neighbours_Å": {"Pt–Pt": 2.74, "V–Pt": 2.74, "Pt–Al": 2.75}, "neighbours": {"V": "12 Pt (8 at 2.74 and 4 at 2.75 Å) [cuboctahedron]", "Pt1": "8 Pt at 2.74 Å and 4 V at 2.75 Å [cuboctahedron]", "Pt2": "4 Al at 2.75 Å and 8 Pt at 2.77 Å [cuboctahedron]", "Pt3": "2 V at 2.74 Å, 8 Pt (2 at 2.74, 4 at 2.75 and 2 at 2.77 Å) and 2 Al at 2.77 Å [cuboctahedron]", "Al": "12 Pt (4 at 2.75 and 8 at 2.77 Å) [cuboctahedron]"}, "shortest_distances_of_other_pairs_Å": {"V–V": 3.89, "Al–Al": 3.89, "V–Al": 3.89}, "lowest_mixture_of_other_formulas": [{"formula": "VPt9Al2", "space_group": "P4/mmm", "share_of_atoms": 0.75, "formation_energy_eV_per_atom": -0.673, "structure_is_by_analogy": true}, {"formula": "VPt3", "space_group": "Pm-3m", "share_of_atoms": 0.25, "formation_energy_eV_per_atom": -0.524, "structure_is_from": "the Materials Project"}], "energy_above_that_mixture_meV_per_atom": -4}, "notes_on_the_results": {"notes": ["The relaxed crystal is itself among the listed phases, one from Alexandria."]}, "run_times": {"relaxation_and_ground_state": ["The learned potential PET-OMat, first guess at the structure, which DFT may not use (8 atoms): 8 s on 4 vCPUs (AMD EPYC).", "Our DFT code, r²SCAN single point, 11 runs: from 9 s (8 atoms, 384 k-points, light settings) to 29 s (8 atoms, 784 k-points, spin-polarised) on 4 vCPUs (AMD EPYC), summing to 3.5 min.", "Our DFT code, r²SCAN single point, 5 runs (spin-polarised): from 15 s (16 atoms, 192 k-points, light settings) to 26 s (32 atoms, 98 k-points, light settings) on 16 vCPUs (AMD EPYC), summing to 1.7 min.", "Our DFT code, r²SCAN relaxation, 3 runs (spin-polarised): from 9 s (8 atoms, 300 k-points, 5 steps) to 27 s (16 atoms, 392 k-points, 4 steps) on 16 vCPUs (AMD EPYC), summing to 51 s.", "Our DFT code, r²SCAN single point with band energies (16 atoms, 392 k-points, bands at 111 k-points, spin-polarised): 34 s on 16 vCPUs (AMD EPYC).", "Our DFT code, r²SCAN single point with density of states (16 atoms, 98 k-points, 784-point k-mesh for the density of states, spin-polarised): 21 s on 16 vCPUs (AMD EPYC).", "Our DFT code, r²SCAN+SOC single point with density of states (16 atoms, 98 k-points, 784-point k-mesh for the density of states): 76 s on 16 vCPUs (AMD EPYC).", "Together these used 90 vCPU-minutes."]}}